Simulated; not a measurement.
{"formula": "GaSnSe2", "space_group": "I4/mcm", "property": "Bader charges", "method": {"name": "r²SCAN+rVV10, with Bader's analysis of the density", "program": "our DFT code", "known_error": "In our tests on over 100 crystals, our DFT code's and VASP's mean charges of an element differed by 0.01 e in the median, and by about 0.3 e at most, in perchlorates, where our DFT code's match a calculation with all the electrons."}, "notes": ["A Bader charge is not an oxidation state: in a salt it's usually smaller, and in an alloy it also counts how the atoms share the space.", "Our own script averages the atoms' charges, and gives any maximum of the density on a bond between two like atoms of a non-metal or metalloid to those atoms.", "Electrons between the atoms, as in an electride, count as an atom's unless the density has a maximum there.", "The values leave out spin–orbit coupling."], "structure": {"cell": {"a": 8.082, "c": 6.386}, "sites": [["Ga", "4b", 0, 0.5, 0.25], ["Sn", "4c", 0, 0, 0], ["Se", "8h", 0.162, 0.662, 0]], "relaxed_in": "r²SCAN+rVV10", "starting_structure": "a calculated one from the Alexandria database"}, "values": {"mean_charges_e": {"Ga": 1.03, "Sn": 0.56, "Se": -0.79}, "mean_basin_volumes_Å3": {"Ga": 14.7, "Sn": 27.6, "Se": 31.0}}, "ground_state": {"method": "r²SCAN+rVV10", "program": "our DFT code", "energy_above_hull_meV_per_atom": 91, "magnetic_order": "none"}, "run_times": {"this_property": ["Our DFT code, r²SCAN+rVV10 single point with Bader charges (8 atoms, 8×8×8 k-mesh): 21 s on 4 vCPUs (AMD EPYC)."]}}